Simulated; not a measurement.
{"formula": "CuC10O2N2H8S2", "space_group": "P-1", "property": "magnetic ground state among collinear orders", "method": {"name": "r²SCAN+rVV10", "program": "dft", "known_error": "On insulators without a U in our tests, it told rightly whether a magnet has a net moment or is an antiferromagnet in 124 of 135, missed measured ordered moments by 0.4 μB on average, and gave an order to 9 of 22 that really have none. Its competing phases and elements may have used any of our builds. Put on one zero, their energies agreed within 0.13 meV per atom in nine of ten, but about one magnetic run in fifty ended in another state."}, "notes": ["The moments are spins alone, and a site's is that within a sphere whose radius is about 0.4 of its atom's shortest bond.", "Without a U, the gap in r²SCAN+rVV10 of a compound with moments on an open d shell can be several times too narrow."], "caution": "Some of these results are doubtful; see the notes after them.", "values": {"magnetic_order": "ferromagnetic", "kind_of_order_is_decided_in_this_method": false, "net_moment_μB_per_formula_unit": 1.0, "magnetisation_T": 0.044, "site_moments_μB": {"Cu": 0.56, "O": 0.07, "S": 0.04}, "list_of_orders": [{"order": "spins opposed in all of the Cu–Cu pairs at 4.02 Å, all at 7.51 Å and none at 8.86 Å", "energy_meV_per_magnetic_atom": -0.5}, {"order": "spins opposed in all of the Cu–Cu pairs at 4.02 Å, all at 7.51 Å and all at 8.86 Å", "energy_meV_per_magnetic_atom": -0.4}, {"order": "spins opposed in all of the Cu–Cu pairs at 4.02 Å, none at 7.51 Å and none at 8.86 Å", "energy_meV_per_magnetic_atom": -0.4}, {"order": "spins opposed in all of the Cu–Cu pairs at 4.02 Å, none at 7.51 Å and all at 8.86 Å", "energy_meV_per_magnetic_atom": -0.3}, {"order": "parallel spins", "energy_meV_per_magnetic_atom": 0}]}, "structure": {"cell": {"a": 4.015, "b": 7.508, "c": 8.86, "alpha": 82.53, "beta": 87.98, "gamma": 86.46}, "sites": [["N", "2i", 0.3053, 0.7283, 0.8452], ["H", "2i", 0.0872, 0.3619, 0.4821], ["H", "2i", 0.2518, 0.0508, 0.4365], ["H", "2i", 0.2746, 0.4557, 0.9035], ["H", "2i", 0.3207, 0.6205, 0.3033], ["Cu", "1a", 0, 0, 0], ["C", "2i", 0.2588, 0.3384, 0.3888], ["C", "2i", 0.3503, 0.1643, 0.3649], ["C", "2i", 0.394, 0.5562, 0.8244], ["C", "2i", 0.3867, 0.481, 0.2916], ["C", "2i", 0.4273, 0.8723, 0.754], ["O", "2i", 0.0879, 0.7542, 0.9587], ["S", "2i", 0.3007, 0.0854, 0.7893]], "relaxed_in": "r²SCAN+rVV10", "starting_structure": "a measured one from the Crystallography Open Database"}, "ground_state": {"method": "r²SCAN+rVV10", "program": "dft", "energy_above_hull_meV_per_atom": 350}, "notes_on_the_results": {"notes": ["By their coarse meshes of k-points, the list's energies can be several meV off.", "The lowest orders that were compared lie within 1 meV per magnetic atom of each other, so in this method the crystal would order only below about 10 K, if at all, unless other pairs of spins couple more strongly.", "The magnetic order is undecided, since the lowest states are too close to rank with confidence. One of them has opposed spins and no net moment, and the values are for another.", "No state is clearly lower than this one, of those found from nine collinear starts. The list's distances and energies, per Cu, are from rougher runs with fewer k-points, on the structure relaxed from parallel spins. With the full k-points, and relaxed only where that promised a gain, the best other state lies 0.4 meV per Cu lower. That is so slight that parallel spins are shown by convention. The gap depends on the order: in r²SCAN+rVV10 and on the same k-points, another state, with opposed spins and no net moment, has a gap that is 0.07 eV wider. The list leaves out further states, from −0.2 up."]}}